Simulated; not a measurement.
{"formula": "CsCuS4", "space_group": "P2_12_12_1", "property": "band gap under pressure", "method": {"name": "r²SCAN+rVV10, from cells of slightly less and more volume with the shape and atoms relaxed, at 0 K", "program": "dft", "known_error": "In our tests of r²SCAN on nine mostly stiff crystals without moments, the gap's dE/d ln V was on average 1.0 eV from the measured one and its dE/dP 7 meV per GPa, though a soft crystal's error per GPa can be many times that."}, "notes": ["The remaining notes are on the crystal's structure and ground state.", "r²SCAN+rVV10 puts Cu's and Ag's filled d levels too high, so such a compound's gap is typically 0.6 to 1.1 eV too narrow, and can close."], "caution": "Some of these results are doubtful; see the notes after them.", "values": {"gap_slope_with_pressure_meV_per_GPa": -12.7, "gap_slope_with_log_volume_eV": 0.24, "least_direct_gap_slope_with_log_volume_eV": 0.37, "hydrostatic_bulk_modulus_GPa": 18.9}, "structure": {"cell": {"a": 5.208, "b": 8.713, "c": 13.472}, "sites": [["Cs", "4a", 0.1633, 0.0713, 0.3353], ["Cu", "4a", 0.0338, 0.1423, 0.0623], ["S", "4a", 0.0682, 0.568, 0.9239], ["S", "4a", 0.1212, 0.706, 0.5926], ["S", "4a", 0.1506, 0.3597, 0.8486], ["S", "4a", 0.1818, 0.9007, 0.0963]], "relaxed_in": "r²SCAN+rVV10", "starting_structure": "a measured one from the Crystallography Open Database"}, "ground_state": {"method": "r²SCAN+rVV10", "program": "dft", "energy_above_hull_meV_per_atom": 5, "band_gap_eV": 1.97, "magnetic_order": "none"}, "notes_on_the_results": {"notes": ["With 2% less and more volume (steps of 0.02 in ln V), and the shape and atoms relaxed, the pressure changes by +0.40 and −0.36 GPa, which is a bulk modulus of 18.9 GPa. Each 1% of volume changes a by 0.14%, b by 0.45% and c by 0.42%.", "The r²SCAN+rVV10 gap changes by −5 meV when squeezed and by +4 meV when stretched, so dE/d ln V is 0.24 eV and dE/dP is −12.7 meV per GPa.", "The least direct gap changes by −8 meV when squeezed and by +7 meV when stretched, so its dE/d ln V is 0.37 eV and its dE/dP is −19.8 meV per GPa.", "A slope of under 1 eV in the volume is within the method's error, so even its sign is unsure."]}, "run_times": {"this_property": ["r²SCAN+rVV10 relaxation in a fixed cell, 6 runs (24 atoms, 60 k-points): from 31 s (3 steps) to 60 s (7 steps) on 16 vCPUs (AMD EPYC), summing to 4.6 min.", "r²SCAN+rVV10 single point with band energies, 3 runs (24 atoms, bands at 29 k-points): from 16 s (16 k-points) to 22 s (24 k-points) on 16 vCPUs (AMD EPYC), summing to 54 s.", "Together these used 88 vCPU-minutes."]}}